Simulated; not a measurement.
{"material": "Ru₂B₃ on c-BN(001)", "family": "contacts to nitride semiconductors", "design": {"semiconductor": "c-BN", "face": "(001)", "contact": "Ru2B3"}, "name": "Ru₂B₃ on c-BN(001)", "semiconductor": "c-BN", "semiconductor_face": "(001)", "contact": "Ru2B3", "contact_structure": "relaxed from COD 1510952", "contact_space_group": "P6_3/mmc", "spin": "none, so any magnetic order is left out", "terminating_element": null, "segregated_element": null, "method": "Periodic cells of alternating semiconductor and contact, each with two interfaces and its own orientation of the contact, which takes the strain. The learned potential PET-MAD chose each cell's endings and arrangement. Our DFT code then relaxed all but the semiconductor's middle in r²SCAN (PAW, 480 eV). A barrier joins r²SCAN's Fermi level to the bulk's HSE06 band edges through the electrostatic potential in that middle, with spin–orbit coupling in the valence edge. It and the interface energy are means of the cell's two interfaces. The interface energy is against the bulk semiconductor and the strained contact, whose strain energy is the learned potential's, at the chemical potentials given, which are in the middle of any range that is left free, and against the pure element for any added atoms. That with no reservoir has each cell at the potentials that favour it least, of those that the two crystals allow. A relaxation has settled once its forces are under 0.12 eV/Å and the next step promises under 0.03 eV, or once they are under 0.35 eV/Å and two steps have gained under 0.03 eV.", "check_against_measurements": {"summary": "This method failed its comparison with measurements on such contacts. Against published electron barriers of 13 contacts on GaN and AlN, it was 1.16 eV off (root mean square), though studies of n-type and p-type layers differ by more than that among themselves. Within one study, the difference between two contacts was 1.00 eV off, which is worse than the 0.42 eV of predicting none. AlGaN₂, BN, most compounds and interface energies are unchecked. That comparison came before the search was made to favour stoichiometric faces, and a rerun of most of its cases was still worse than predicting none. The calculated gaps of GaN and AlN are 3.15 and 5.61 eV, against a measured 3.43 (Liu et al., MRS Proceedings) and 6.02 (Physical Review B 82, 075208, 2010). So these values are this method's, and aren't known to be a real contact's.", "properties": {}}, "notes": ["with one cell, the barrier is that of the arrangement found, and another search could give a different one", "every interface is clean and at 0 K; the search lets the outer 3 to 4 Å of each crystal mix, which for a reactive metal can take up most or all of the contact, as that may be only 11 Å thick", "the search is short and can miss the lowest arrangement, and the barriers have no image lowering or band bending", "the k-mesh is shifted to leave out the zone's centre, so states at a band's very edge aren't sampled; a negative barrier means that the Fermi level lies in the band, and its size is rough", "VASP supplied the band edges' small steps from the k-mesh to the true extrema, and the spin–orbit shift", "in choosing the cells, any more or less N than a stoichiometric face has was priced at whichever end of the semiconductor's range of chemical potentials favours it least"], "electron_barrier_eV": 3.25, "hole_barrier_eV": 2.53, "hse06_band_gap_eV": 5.78, "interface_energy_J_per_m2": 3.92, "interface_energy_with_no_reservoir_J_per_m2": 4.15, "values_are": "means over the cells", "cells_without_a_result": 0, "barrier_standard_error_eV": 0.27, "barrier_standard_error_is": "from the 0.27 eV by which such a contact's cells usually scatter", "chemical_potentials_against_the_elements_eV": {"B": -0.3, "N": -2.34, "Ru": -0.45}, "cells": [{"contact_face": "(0001)", "contact_strains_percent": [1.4, 0.4], "area_angstrom2": 52.2, "formula": "B125N88Ru28", "electron_barrier_eV": 3.25, "hole_barrier_eV": 2.53, "interface_energy_J_per_m2": 3.92, "rough_electron_barriers_at_the_semiconductors_upper_and_lower_faces_from_the_field_in_its_middle_eV": [3.38, 3.11], "k_mesh": [6, 4, 1], "largest_force_eV_per_angstrom": 0.341, "relaxation_settled": true, "thickest_mixed_layer_angstrom": 0.0, "contact_atoms": 70, "contact_atoms_over_3.6_angstrom_from_the_semiconductors": 37, "structure_from_the_learned_potential": {"lattice_angstrom": [[-5.11, 0.0, 0.0], [-2.555, -10.22, 0.0], [0.771, 0.79, 32.641]], "species": ["B", "B", "B", "B", "B", "B", "B", "Ru", "Ru", "Ru", "Ru", "Ru", "Ru", "Ru", "B", "B", "B", "B", "B", "B", "B", "B", "N", "N", "N", "N", "N", "N", "N", "N", "B", "B", "B", "B", "B", "B", "B", "B", "N", "N", "N", "N", "N", "N", "N", "N", "B", "B", "B", "B", "B", "B", "B", "B", "N", "N", "N", "N", "N", "N", "N", "N", "B", "B", "B", "B", "B", "B", "B", "B", "N", "N", "N", "N", "N", "N", "N", "N", "B", "B", "B", "B", "B", "B", "B", "B", "N", "N", "N", "N", "N", "N", "N", "N", "B", "B", "B", "B", "B", "B", "B", "B", "N", "N", "N", "N", "N", "N", "N", "N", "B", "B", "B", "B", "B", "B", "B", "B", "N", "N", "N", "N", "N", "N", "N", "N", "B", "B", "B", "B", "B", "B", "B", "B", "N", "N", "N", "N", "N", "N", "N", "N", "B", "B", "B", "B", "B", "B", "B", "B", "N", "N", "N", "N", "N", "N", "N", "N", "B", "B", "B", "B", "B", "B", "B", "B", "N", "N", "N", "N", "N", "N", "N", "N", "B", "B", "B", "B", "B", "B", "B", "B", "N", "N", "N", "N", "N", "N", "N", "N", "B", "B", "B", "B", "B", "B", "B", "B", "B", "Ru", "Ru", "Ru", "Ru", "Ru", "Ru", "Ru", "B", "B", "B", "B", "B", "B", "B", "Ru", "Ru", "Ru", "Ru", "Ru", "Ru", "Ru", "B", "B", "B", "B", "B", "B", "B", "B", "B", "B", "B", "B", "B", "B", "Ru", "Ru", "Ru", "Ru", "Ru", "Ru", "Ru"], "cartesian_positions_angstrom": [[-3.378, -8.997, -12.074], [-3.37, -6.103, -12.062], [-0.813, -1.676, -12.054], [-3.37, -3.187, -12.037], [-3.397, -0.248, -12.049], [-5.959, -7.538, -12.048], [-5.929, -4.6, -12.034], [-5.146, -8.988, -10.764], [-5.138, -6.143, -10.759], [-2.585, -1.629, -10.751], [-5.128, -3.234, -10.715], [-2.57, -4.556, -10.7], [-5.128, -0.278, -10.702], [-2.57, -7.521, -10.7], [-1.334, -1.279, -9.027], [-3.851, -3.834, -9.011], [-3.904, -6.388, -9.019], [-3.786, -1.274, -9.015], [-1.27, -3.835, -9.01], [-3.934, -8.942, -9.02], [-6.306, -6.385, -9.012], [-6.286, -8.94, -9.007], [-1.288, -2.552, -8.118], [-3.846, -2.551, -8.119], [-6.392, -5.111, -8.114], [-3.841, -5.113, -8.123], [-3.846, -7.668, -8.122], [-3.837, -10.224, -8.124], [-6.397, -7.662, -8.124], [-3.828, 0.006, -8.113], [-2.56, -5.104, -7.206], [-5.118, -2.552, -7.205], [-2.563, -7.666, -7.208], [-0.003, 0.005, -7.206], [-2.563, -2.547, -7.198], [-5.111, -5.112, -7.198], [-5.105, -10.218, -7.183], [-5.124, -7.665, -7.183], [-5.113, -1.272, -6.323], [-2.564, -8.94, -6.325], [-2.559, -6.39, -6.322], [-2.565, -3.826, -6.316], [-5.117, -3.831, -6.319], [-2.551, -1.272, -6.31], [-5.112, -6.387, -6.309], [-5.119, -8.944, -6.31], [-6.397, -8.94, -5.404], [-3.833, -1.273, -5.403], [-3.838, -3.832, -5.403], [-3.834, -6.39, -5.402], [-6.39, -6.382, -5.404], [-1.275, -1.274, -5.4], [-1.285, -3.827, -5.405], [-3.84, -8.94, -5.403], [-3.833, 0.004, -4.507], [-3.839, -2.554, -4.509], [-1.273, -2.552, -4.509], [-6.388, -7.66, -4.512], [-3.834, -5.112, -4.511], [-3.836, -7.663, -4.504], [-1.281, -5.105, -4.514], [-1.28, 0.002, -4.511], [-5.108, -10.219, -3.608], [-5.113, -7.664, -3.605], [-5.113, -5.112, -3.605], [-2.558, -10.22, -3.608], [-2.555, -7.665, -3.607], [-2.555, -5.107, -3.604], [-2.554, -2.556, -3.607], [-5.111, -2.554, -3.6], [-5.11, -8.942, -2.71], [-5.11, -6.387, -2.71], [-5.11, -3.832, -2.71], [-2.555, -8.942, -2.71], [-2.555, -6.387, -2.71], [-2.555, -3.832, -2.71], [-2.555, -1.278, -2.71], [-5.11, -1.278, -2.71], [-1.278, -1.278, -1.807], [-3.832, -8.942, -1.807], [-3.832, -6.387, -1.807], [-3.832, -1.278, -1.807], [-6.387, -8.942, -1.807], [-6.387, -6.387, -1.807], [-1.278, -3.832, -1.807], [-3.832, -3.832, -1.807], [-1.278, 0.0, -0.903], [-3.832, -7.665, -0.903], [-3.832, -5.11, -0.903], [-3.832, 0.0, -0.903], [-6.387, -7.665, -0.903], [-6.387, -5.11, -0.903], [-1.278, -2.555, -0.903], [-3.832, -2.555, -0.903], [-5.11, -2.555, 0.0], [0.0, 0.0, 0.0], [-2.555, -7.665, 0.0], [-2.555, -2.555, 0.0], [-2.555, 0.0, 0.0], [-5.11, -7.665, 0.0], [-5.11, -5.11, 0.0], [-2.555, -5.11, 0.0], [-5.11, -1.278, 0.903], [-2.555, -8.942, 0.903], [-2.555, -6.387, 0.903], [-2.555, -1.278, 0.903], [-5.11, -8.942, 0.903], [-5.11, -6.387, 0.903], [-5.11, -3.832, 0.903], [-2.555, -3.832, 0.903], [-3.832, -3.832, 1.807], [-3.832, -1.278, 1.807], [-6.387, -8.942, 1.807], [-1.278, -3.832, 1.807], [-1.278, -1.278, 1.807], [-3.832, -8.942, 1.807], [-3.832, -6.387, 1.807], [-6.387, -6.387, 1.807], [-3.832, -2.555, 2.71], [-3.832, 0.0, 2.71], [-6.387, -7.665, 2.71], [-1.278, -2.555, 2.71], [-1.278, 0.0, 2.71], [-3.832, -7.665, 2.71], [-3.832, -5.11, 2.71], [-6.387, -5.11, 2.71], [-2.557, -5.107, 3.604], [-2.553, -2.558, 3.605], [-2.551, 0.003, 3.605], [-5.106, -5.104, 3.607], [-5.11, -2.547, 3.606], [-0.002, 0.01, 3.607], [-2.552, -7.664, 3.603], [-5.112, -7.667, 3.605], [-2.554, -8.935, 4.512], [-2.561, -1.278, 4.506], [-5.111, -8.941, 4.508], [-2.554, -3.834, 4.514], [-2.558, -6.386, 4.509], [-5.111, -3.827, 4.511], [-5.108, -6.386, 4.505], [-5.106, -1.27, 4.512], [-3.832, -8.941, 5.4], [-6.386, -8.94, 5.398], [-3.831, -3.829, 5.403], [-6.386, -6.385, 5.403], [-1.28, -1.276, 5.402], [-3.833, -6.379, 5.401], [-3.829, -1.272, 5.406], [-1.277, -3.832, 5.405], [-3.832, 0.005, 6.3], [-6.387, -7.664, 6.304], [-1.277, 0.001, 6.306], [-3.833, -7.656, 6.304], [-3.832, -5.106, 6.309], [-3.831, -2.551, 6.309], [-1.278, -2.558, 6.312], [-1.279, -5.107, 6.31], [-5.105, -0.003, 7.19], [-5.111, -7.659, 7.191], [-5.107, -2.546, 7.201], [-5.11, -5.107, 7.199], [-2.558, -0.006, 7.196], [-2.554, -7.656, 7.194], [-2.555, -2.553, 7.211], [-2.554, -5.107, 7.209], [-5.11, -1.267, 8.106], [-5.105, -3.826, 8.1], [-2.561, -8.941, 8.09], [-5.105, -6.393, 8.101], [-5.116, -8.937, 8.093], [-2.553, -6.389, 8.11], [-2.56, -1.276, 8.116], [-2.555, -3.831, 8.129], [-6.394, -8.939, 8.97], [-3.84, -8.936, 8.973], [-1.271, -1.265, 8.991], [-6.377, -6.388, 8.984], [-3.853, -3.83, 9.007], [-1.247, -3.827, 9.003], [-3.842, -1.277, 9.002], [-3.836, -6.383, 8.998], [-6.348, -5.15, 9.901], [-1.253, -2.507, 9.905], [-3.845, -10.195, 9.908], [-6.402, -10.208, 9.914], [-6.392, -7.677, 9.9], [-3.834, -7.668, 9.918], [-3.849, -2.545, 9.935], [-3.841, -5.115, 9.934], [-2.535, -5.0, 10.698], [-2.545, -2.66, 10.704], [-5.12, -10.093, 10.73], [-2.553, -7.785, 10.733], [-2.574, -10.197, 10.842], [-5.123, -7.688, 10.839], [-5.103, -5.18, 10.896], [-5.11, -2.496, 10.897], [-2.071, -3.833, 11.809], [-5.186, -0.956, 12.682], [-5.161, -9.578, 12.682], [-5.184, -6.718, 12.685], [-2.606, -8.31, 12.682], [-5.266, -3.84, 12.692], [-2.681, -2.257, 12.85], [-2.677, -5.412, 12.85], [-1.816, -3.833, 14.061], [-6.811, -9.721, 13.996], [-4.254, -8.166, 13.998], [-1.708, -0.818, 14.015], [-6.816, -6.85, 14.017], [-4.345, -5.288, 14.075], [-4.348, -2.376, 14.076], [-5.16, -0.913, 15.546], [-5.148, -9.66, 15.542], [-2.59, -8.228, 15.546], [-5.183, -3.833, 15.539], [-2.621, -2.362, 15.588], [-5.161, -6.754, 15.546], [-2.618, -5.307, 15.59], [-1.753, -0.909, 16.917], [-6.854, -9.676, 16.917], [-4.301, -8.21, 16.906], [-1.768, -3.834, 16.935], [-4.313, -2.374, 16.927], [-1.752, -6.76, 16.928], [-4.315, -5.288, 16.92], [-5.169, -0.913, 17.721], [-5.154, -9.673, 17.715], [-2.614, -8.218, 17.716], [-5.17, -3.831, 17.722], [-2.611, -2.374, 17.733], [-5.158, -6.753, 17.719], [-2.618, -5.296, 17.733], [-1.754, -0.92, 19.085], [-6.865, -9.669, 19.099], [-4.313, -8.216, 19.081], [-1.754, -3.844, 19.107], [-4.31, -2.365, 19.098], [-1.758, -6.762, 19.105], [-4.315, -5.289, 19.084]]}, "structure_relaxed_in_r2scan": {"lattice_angstrom": [[-5.11, 0.0, 0.0], [-2.555, -10.22, 0.0], [0.792, 0.807, 32.795]], "species": ["B", "B", "B", "B", "B", "B", "B", "Ru", "Ru", "Ru", "Ru", "Ru", "Ru", "Ru", "B", "B", "B", "B", "B", "B", "B", "B", "N", "N", "N", "N", "N", "N", "N", "N", "B", "B", "B", "B", "B", "B", "B", "B", "N", "N", "N", "N", "N", "N", "N", "N", "B", "B", "B", "B", "B", "B", "B", "B", "N", "N", "N", "N", "N", "N", "N", "N", "B", "B", "B", "B", "B", "B", "B", "B", "N", "N", "N", "N", "N", "N", "N", "N", "B", "B", "B", "B", "B", "B", "B", "B", "N", "N", "N", "N", "N", "N", "N", "N", "B", "B", "B", "B", "B", "B", "B", "B", "N", "N", "N", "N", "N", "N", "N", "N", "B", "B", "B", "B", "B", "B", "B", "B", "N", "N", "N", "N", "N", "N", "N", "N", "B", "B", "B", "B", "B", "B", "B", "B", "N", "N", "N", "N", "N", "N", "N", "N", "B", "B", "B", "B", "B", "B", "B", "B", "N", "N", "N", "N", "N", "N", "N", "N", "B", "B", "B", "B", "B", "B", "B", "B", "N", "N", "N", "N", "N", "N", "N", "N", "B", "B", "B", "B", "B", "B", "B", "B", "N", "N", "N", "N", "N", "N", "N", "N", "B", "B", "B", "B", "B", "B", "B", "B", "B", "Ru", "Ru", "Ru", "Ru", "Ru", "Ru", "Ru", "B", "B", "B", "B", "B", "B", "B", "Ru", "Ru", "Ru", "Ru", "Ru", "Ru", "Ru", "B", "B", "B", "B", "B", "B", "B", "B", "B", "B", "B", "B", "B", "B", "Ru", "Ru", "Ru", "Ru", "Ru", "Ru", "Ru"], "cartesian_positions_angstrom": [[-3.448, -9.003, -12.202], [-3.366, -6.102, -12.131], [-0.786, -1.708, -12.102], [-3.364, -3.184, -12.107], [-3.374, -0.261, -12.117], [-5.933, -7.553, -12.127], [-5.926, -4.623, -12.11], [-5.149, -9.002, -10.822], [-5.147, -6.155, -10.806], [-2.58, -1.63, -10.791], [-5.136, -3.27, -10.77], [-2.563, -4.574, -10.753], [-5.087, -0.146, -10.765], [-2.537, -7.646, -10.782], [-1.406, -1.293, -9.023], [-3.871, -3.828, -9.033], [-3.959, -6.376, -9.029], [-3.701, -1.302, -9.013], [-1.24, -3.836, -9.029], [-3.938, -8.945, -9.04], [-6.258, -6.375, -9.013], [-6.291, -8.95, -9.033], [-1.276, -2.556, -8.122], [-3.822, -2.56, -8.114], [-6.375, -5.114, -8.115], [-3.833, -5.111, -8.126], [-3.833, -7.664, -8.138], [-3.831, -10.224, -8.137], [-6.385, -7.666, -8.13], [-3.828, -0.015, -8.128], [-2.551, -5.108, -7.227], [-5.107, -2.554, -7.222], [-2.552, -7.659, -7.229], [0.004, -0.016, -7.229], [-2.545, -2.568, -7.21], [-5.104, -5.103, -7.203], [-5.109, -10.229, -7.207], [-5.11, -7.663, -7.208], [-5.105, -1.285, -6.315], [-2.553, -8.948, -6.336], [-2.553, -6.384, -6.324], [-2.55, -3.836, -6.309], [-5.103, -3.829, -6.308], [-2.551, -1.285, -6.314], [-5.104, -6.386, -6.315], [-5.104, -8.947, -6.324], [-6.387, -8.941, -5.423], [-3.829, -1.272, -5.411], [-3.826, -3.836, -5.407], [-3.826, -6.395, -5.414], [-6.386, -6.397, -5.415], [-1.272, -1.27, -5.412], [-1.272, -3.834, -5.407], [-3.825, -8.941, -5.42], [-3.835, 0.007, -4.517], [-3.826, -2.553, -4.517], [-1.276, -2.55, -4.516], [-6.386, -7.672, -4.513], [-3.83, -5.118, -4.515], [-3.826, -7.67, -4.512], [-1.278, -5.118, -4.517], [-1.274, 0.007, -4.512], [-5.11, -10.219, -3.613], [-5.107, -7.666, -3.611], [-5.108, -5.111, -3.612], [-2.552, -10.219, -3.609], [-2.551, -7.666, -3.608], [-2.554, -5.11, -3.61], [-2.552, -2.555, -3.609], [-5.105, -2.554, -3.614], [-5.11, -8.942, -2.71], [-5.11, -6.387, -2.71], [-5.11, -3.832, -2.71], [-2.555, -8.942, -2.71], [-2.555, -6.387, -2.71], [-2.555, -3.832, -2.71], [-2.555, -1.278, -2.71], [-5.11, -1.278, -2.71], [-1.278, -1.278, -1.807], [-3.832, -8.942, -1.807], [-3.832, -6.387, -1.807], [-3.832, -1.278, -1.807], [-6.387, -8.942, -1.807], [-6.387, -6.387, -1.807], [-1.278, -3.832, -1.807], [-3.832, -3.832, -1.807], [-1.278, 0.0, -0.903], [-3.832, -7.665, -0.903], [-3.832, -5.11, -0.903], [-3.832, 0.0, -0.903], [-6.387, -7.665, -0.903], [-6.387, -5.11, -0.903], [-1.278, -2.555, -0.903], [-3.832, -2.555, -0.903], [-5.11, -2.555, 0.0], [0.0, 0.0, 0.0], [-2.555, -7.665, 0.0], [-2.555, -2.555, 0.0], [-2.555, 0.0, 0.0], [-5.11, -7.665, 0.0], [-5.11, -5.11, 0.0], [-2.555, -5.11, 0.0], [-5.11, -1.278, 0.903], [-2.555, -8.942, 0.903], [-2.555, -6.387, 0.903], [-2.555, -1.278, 0.903], [-5.11, -8.942, 0.903], [-5.11, -6.387, 0.903], [-5.11, -3.832, 0.903], [-2.555, -3.832, 0.903], [-3.832, -3.832, 1.807], [-3.832, -1.278, 1.807], [-6.387, -8.942, 1.807], [-1.278, -3.832, 1.807], [-1.278, -1.278, 1.807], [-3.832, -8.942, 1.807], [-3.832, -6.387, 1.807], [-6.387, -6.387, 1.807], [-3.832, -2.555, 2.71], [-3.832, 0.0, 2.71], [-6.387, -7.665, 2.71], [-1.278, -2.555, 2.71], [-1.278, 0.0, 2.71], [-3.832, -7.665, 2.71], [-3.832, -5.11, 2.71], [-6.387, -5.11, 2.71], [-2.555, -5.107, 3.612], [-2.555, -2.554, 3.613], [-2.555, 0.002, 3.611], [-5.11, -5.11, 3.613], [-5.11, -2.557, 3.613], [0.0, -0.002, 3.612], [-2.555, -7.671, 3.612], [-5.11, -7.666, 3.612], [-2.557, -8.946, 4.518], [-2.556, -1.275, 4.513], [-5.109, -8.942, 4.518], [-2.556, -3.83, 4.518], [-2.556, -6.389, 4.508], [-5.112, -3.834, 4.518], [-5.111, -6.388, 4.515], [-5.11, -1.279, 4.516], [-3.834, -8.943, 5.421], [-6.388, -8.94, 5.418], [-3.833, -3.838, 5.422], [-6.391, -6.388, 5.414], [-1.279, -1.28, 5.417], [-3.831, -6.389, 5.413], [-3.831, -1.278, 5.417], [-1.279, -3.833, 5.423], [-3.835, 0.001, 6.318], [-6.389, -7.662, 6.321], [-1.276, -0.004, 6.32], [-3.834, -7.663, 6.32], [-3.832, -5.118, 6.322], [-3.831, -2.555, 6.319], [-1.28, -2.553, 6.323], [-1.28, -5.115, 6.321], [-5.109, -0.004, 7.222], [-5.11, -7.669, 7.221], [-5.109, -2.556, 7.218], [-5.11, -5.111, 7.218], [-2.557, -0.002, 7.217], [-2.558, -7.667, 7.222], [-2.557, -2.555, 7.23], [-2.556, -5.11, 7.23], [-5.108, -1.277, 8.121], [-5.106, -3.833, 8.113], [-2.554, -8.946, 8.123], [-5.108, -6.393, 8.117], [-5.113, -8.947, 8.122], [-2.559, -6.392, 8.127], [-2.556, -1.272, 8.128], [-2.557, -3.832, 8.137], [-6.389, -8.946, 9.018], [-3.835, -8.942, 9.014], [-1.271, -1.276, 9.023], [-6.382, -6.394, 9.02], [-3.853, -3.834, 9.033], [-1.254, -3.837, 9.019], [-3.838, -1.284, 9.034], [-3.84, -6.384, 9.034], [-6.367, -5.139, 9.915], [-1.253, -2.534, 9.915], [-3.834, -10.21, 9.934], [-6.389, -10.22, 9.937], [-6.392, -7.676, 9.934], [-3.836, -7.668, 9.936], [-3.849, -2.557, 9.947], [-3.852, -5.11, 9.947], [-2.547, -5.015, 10.739], [-2.544, -2.654, 10.737], [-5.111, -10.108, 10.773], [-2.559, -7.777, 10.773], [-2.558, -10.207, 10.852], [-5.116, -7.683, 10.853], [-5.123, -5.153, 10.897], [-5.121, -2.516, 10.897], [-2.099, -3.833, 11.883], [-5.152, -0.956, 12.736], [-5.175, -9.535, 12.741], [-5.154, -6.708, 12.733], [-2.617, -8.345, 12.744], [-5.26, -3.832, 12.742], [-2.654, -2.203, 12.901], [-2.655, -5.462, 12.904], [-1.805, -3.829, 14.097], [-6.795, -9.717, 14.082], [-4.238, -8.165, 14.084], [-1.668, -0.796, 14.086], [-6.778, -6.865, 14.088], [-4.332, -5.295, 14.148], [-4.329, -2.366, 14.147], [-5.159, -0.908, 15.626], [-5.152, -9.659, 15.62], [-2.59, -8.224, 15.626], [-5.178, -3.83, 15.616], [-2.618, -2.358, 15.658], [-5.16, -6.751, 15.619], [-2.619, -5.298, 15.662], [-1.752, -0.91, 17.003], [-6.85, -9.673, 17.008], [-4.302, -8.209, 16.992], [-1.762, -3.827, 17.014], [-4.302, -2.373, 17.003], [-1.75, -6.75, 17.005], [-4.308, -5.281, 17.002], [-5.166, -0.91, 17.802], [-5.155, -9.677, 17.794], [-2.61, -8.212, 17.799], [-5.169, -3.822, 17.796], [-2.606, -2.371, 17.811], [-5.159, -6.744, 17.791], [-2.612, -5.289, 17.809], [-1.748, -0.924, 19.184], [-6.856, -9.673, 19.189], [-4.323, -8.211, 19.168], [-1.753, -3.842, 19.19], [-4.309, -2.354, 19.18], [-1.749, -6.745, 19.182], [-4.313, -5.279, 19.179]]}}], "notes_on_the_results": {"notes": ["the search could add or remove atoms at the chemical potentials given, as if from a reservoir, and the interface energy includes what that gained; had the two crystals been their only source, with pure elements left over, the same cells would give 4.15 J/m², or less if those elements reacted in turn"]}, "run_times": ["structure search with the learned potential PET-MAD, 3 runs (221 to 241 atoms): 1,836 to 2,596 s each on 16 vCPUs (AMD EPYC).", "r²SCAN relaxation in our DFT code (241 atoms): 1,132 s on 16 vCPUs (Intel Xeon).", "r²SCAN single point in our DFT code (241 atoms): 1,930 s on 16 vCPUs (Intel Xeon)."]}